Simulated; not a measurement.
{"property": "core-level binding energies and their shifts (XPS)", "surface": "bare InP(110)", "species": "What this step leaves on the surface.", "step": "Dissociative adsorption, on bare InP(110): N₂H₄ dissociates at a bond to H", "equation": "N₂H₄ → NHNH₂* + H*", "notation": "A star marks what is bound to the surface.", "molecules": ["N₂H₄, hydrazine"], "structure_from": "r²SCAN+rVV10 in our DFT code relaxed it, after a search with a learned potential. In that functional the step's energy is -0.81 eV, where a negative one is downhill. That doesn't show that the step occurs, and the product may have lower forms.", "series": ["Core levels after a step on several surfaces: N₂H₄ dissociates at a bond to H, changing the surface", "Core levels after a step on bare InP(110): HY dissociates at a bond to H, changing the molecule HY"], "slab": "The slab was cut from the bulk crystal, with 5 atomic layers and a bare, relaxed back. The lowest 2 are held. Here its cell has 30 In, 30 P, 2 N and 4 H in all, on 1.47 nm², which makes 0.68 of the added species per nm².", "definition": "A binding energy is the energy that takes one electron out of that atom's core shell, with the other electrons relaxed and the nuclei held, as in the main line of an X-ray photoelectron spectrum (XPS). It counts from the clean face's vacuum level, with the substrate's own lines held where they are on the clean face, as spectra are aligned in practice. A measured spectrum counts from the sample's Fermi level, and so lies several eV lower, so it's the distances between the lines here, the substrate's included, that compare with one. A shift is this line less the other, so that a positive one is a higher binding energy. Its initial-state part is the change in the depth of the shell's Kohn–Sham level without a hole, and its final-state part is the rest, which is negative where the hole is better screened. Satellites, multiplets and vibrations are left out.", "method": "Plane-wave PAW DFT in VASP 6.6.1, in r²SCAN, HSE06 and PBEsol, all on that one structure, with a cutoff of 450 eV, real-space projectors, Gaussian smearing of 0.05 eV, a shifted 2×2 mesh, and the Coulomb kernel cut off across the vacuum. The PAW files are In_d, P_GW, N_GW and H. Each energy is the difference of two self-consistent total energies, with and without the hole (ΔSCF). The hole is spherical and has no spin, and the rest of the core is frozen. The runs have no spin. The electron leaves the slab. Our own classical correction turns the thin slab, with a hole in every cell, into a thick solid with one hole. It treats the hole as a charge in a layered dielectric (after Komsa and Pasquarello, Phys. Rev. Lett. 110, 095505, 2013), whose permittivity is the slab's own answer to a field in r²SCAN. With a hole the bands' fillings are held, with few or no empty bands, so VASP's warnings of too few bands and of their order are expected. The energy is minimised until a step gains under 3 meV, or for at most 16 steps (twice, if those still gain over 30), in PBEsol from the ground state's orbitals, and then in each other functional from the last one's. That aims at the state which grows out of the ground state, though where the hole pulls an empty level down, electrons can drift into it. HSE06 took one point of that mesh, plus r²SCAN's change from there to the whole mesh. Charges are Bader's, from critic2, and count the hole's own. They're only a rough guide to a shift, since a hole makes its atom's basin swell, and the border between two atoms of one element moves easily. So a species' gain of Bader electrons overstates what the hole draws from the slab, most of all where its atom is bonded to the surface. A bond here is a distance within about 0.4 Å of the sum of two covalent radii.", "scale": "The calculation gives only differences, so each functional is made to match one measured line of each element, which no shift depends on: N 1s at 405.52 eV in NH3 gas (as given by Jana and Herbert, 2023); In 3d5/2 at 443.9 eV from the Fermi level in indium (as given by the X-Ray Data Booklet), with HSE06 made to match r²SCAN on InMe3 gas instead; P 2p3/2 at 137.04 eV in PH3 gas (our estimate from the 136.87 eV of Perry et al., 1974, on a later calibration). ", "known_errors": "Our lab check was on bare and ended faces of Si, Ge, diamond and SiC, small organic molecules on Si and Ge, and bare III–V faces. r²SCAN missed 31 measured shifts between two lines of one element in one sample by 0.12 eV on average, or 25% of their mean size (HSE06 by 0.12 eV and PBEsol by 0.14 eV), and by 0.6 at most, and had the right sign in 24 of the 25 of 0.2 eV or more. It missed 6 distances between lines of unlike elements by 0.17 eV on average, or 0.06% (HSE06 by 0.16 eV and PBEsol by 0.24 eV), and by 0.3 at most. In a change of those from one species or surface to another it missed by 0.23 eV, or 25% of the changes' mean size. That met our own marks. It had no case like this one, with such a species on this sort of substrate, so these values' errors may be larger. The scale of In is set in a metallic crystal, and carries over to other materials less well. On such scales r²SCAN's binding energies of gases were off from measurements by -0.1 to +0.1 eV for Sn, -1.2 to -0.3 eV for Ti, -1.1 to -0.3 eV for Cr, +0.3 to +0.4 eV for Fe and +0.2 to +0.9 eV for Co (at most 0.3%), and no other element was tested. A distance between such a line and another element's has that error too, and shifts between like compounds should be surer. On the molecules by which we chose the PAW files, r²SCAN's shifts differed on average from those of all-electron PySCF, whose whole core relaxes, by 0.04 eV for N (1%; 8 molecules; 0.02 eV in the final-state part alone), 0.04 eV for In (2%; 3 molecules; 0.08 eV in the final-state part alone) and 0.25 eV for P (7%; 6 molecules; 0.10 eV in the final-state part alone). In tests on a few insulators and semiconductors, a line moved by 0.03 eV on average and 0.16 at most with the holes twice as far apart, at the same coverage (21 holes, in PBEsol); by 0.03 eV on average and 0.10 at most with a thicker slab (9 holes, in PBEsol); by 0.01 eV on average and 0.08 at most with a finer k-mesh (15 holes, in PBEsol); by 0.03 eV on average and 0.13 at most with a cutoff of 600 eV and exact projectors (9 holes, in r²SCAN). Between our thin slabs of one compound, the distance of the substrate's own lines from each other varies by up to about 0.4 eV (0.7 in SrTiO₃). No shift of a surface species from a free molecule was checked against measurements, and such a one also has the error of the face's vacuum level. The lines are for this coverage, and include the field of the species in the other cells. In three PBEsol tests outside metals, a quarter of the coverage moved a line by 0.14 to 0.37 eV, or 14 to 27% of the species' change to the vacuum level. A line also depends on its structure: bonds 0.02 Å shorter moved one molecule's Hf 4f by 0.22 eV.", "substrate": {"about": "Its own lines are of a hole on one atom near the clean slab's middle, which is only 4 Å under its outermost atoms, moved by their initial-state shifts to the mean of that element's atoms there.", "binding_energy_eV": {"In 3d5/2": {"r²SCAN": 449.21, "HSE06": 449.18, "PBEsol": 449.12}, "P 2p3/2": {"r²SCAN": 133.32, "HSE06": 133.34, "PBEsol": 133.51}}, "electronic_permittivity_in_the_slab's_middle_in_r²SCAN": 9.9, "change_of_the_vacuum_level_from_the_clean_face's_in_r²SCAN_eV": -0.31}, "lines": [{"line": "N 1s", "atom": "N1", "which_is": "N in H3N2, bonded to 2 H and N, and to In of the surface", "atoms_like_it_with_itself": 1, "bond_lengths_ang": {"H": [1.02, 1.03], "N": [1.46], "surface In": [2.39]}, "height_over_the_clean_face's_outermost_heavy_atom_ang": 1.2, "binding_energy_eV": {"r²SCAN": 404.91, "HSE06": 404.88, "PBEsol": 404.94}, "shifts": [{"from": "free N2H4's N bonded to 2 H and N", "eV": {"r²SCAN": -1.05, "HSE06": -1.12, "PBEsol": -1.07}, "initial-state_part_in_r²SCAN_eV": 1.99, "final-state_part_in_r²SCAN_eV": -3.04}], "in_r²SCAN": {"bader_charge_without_and_with_the_hole_e": [-0.88, -1.02], "species'_gain_of_bader_electrons_with_the_hole": 0.39, "correction_for_the_hole's_images_already_included_eV": 2.14}}, {"line": "N 1s", "atom": "N2", "which_is": "N in H3N2, bonded to H and N, and to In of the surface", "atoms_like_it_with_itself": 1, "bond_lengths_ang": {"H": [1.02], "N": [1.46], "surface In": [2.15]}, "height_over_the_clean_face's_outermost_heavy_atom_ang": 1.2, "binding_energy_eV": {"r²SCAN": 402.66, "HSE06": 402.65, "PBEsol": 402.79}, "shifts": [{"from": "free N2H4's N bonded to 2 H and N", "eV": {"r²SCAN": -3.29, "HSE06": -3.35, "PBEsol": -3.22}, "initial-state_part_in_r²SCAN_eV": 0.1, "final-state_part_in_r²SCAN_eV": -3.39}], "in_r²SCAN": {"bader_charge_without_and_with_the_hole_e": [-0.87, -0.87], "species'_gain_of_bader_electrons_with_the_hole": 0.44, "correction_for_the_hole's_images_already_included_eV": 2.12}}, {"line": "In 3d5/2", "atom": "In3", "which_is": "surface In bonded to 3 P, and to N of the species", "atoms_like_it_with_itself": 2, "bond_lengths_ang": {"P": [2.49, 2.58, 2.7], "species N": [2.15]}, "height_over_the_clean_face's_outermost_heavy_atom_ang": -0.3, "binding_energy_eV": {"r²SCAN": 449.1, "HSE06": 449.08, "PBEsol": 449.03}, "shifts": [{"from": "the substrate's own line", "eV": {"r²SCAN": -0.11, "HSE06": -0.1, "PBEsol": -0.09}, "initial-state_part_in_r²SCAN_eV": -0.38, "final-state_part_in_r²SCAN_eV": 0.27}], "in_r²SCAN": {"bader_charge_without_and_with_the_hole_e": [1.09, 1.28], "range_of_the_like_atoms'_initial-state_shifts_from_this_one_eV": [0.0, 0.17], "correction_for_the_hole's_images_already_included_eV": 1.96}}, {"line": "P 2p3/2", "atom": "P4", "which_is": "surface P bonded to H and 3 In", "atoms_like_it_with_itself": 1, "bond_lengths_ang": {"H": [1.42], "In": [2.57, 2.62, 2.7]}, "height_over_the_clean_face's_outermost_heavy_atom_ang": -0.3, "binding_energy_eV": {"r²SCAN": 134.17, "HSE06": 134.17, "PBEsol": 134.23}, "shifts": [{"from": "the substrate's own line", "eV": {"r²SCAN": 0.85, "HSE06": 0.83, "PBEsol": 0.73}, "initial-state_part_in_r²SCAN_eV": 0.46, "final-state_part_in_r²SCAN_eV": 0.39}], "in_r²SCAN": {"bader_charge_without_and_with_the_hole_e": [-0.17, -0.5], "correction_for_the_hole's_images_already_included_eV": 1.95}}], "agreement_of_the_functionals": {"shifts_whose_sign_they_agree_on": 3, "shifts_whose_sign_they_disagree_on": 0, "other_shifts_within_0.1_eV_of_zero_in_one_or_more": 1, "their_mean_span": "0.09 eV, or 6% of the shifts' mean size"}, "clean_face's_top_atoms'_binding_energies_in_r²SCAN_eV": ["P bonded to 3 In, 0.0 Å deep: 133.15", "In bonded to 3 P, 0.7 Å deep: 449.51"], "structure": {"about": "In Å, with z along the outward normal. The atoms with lines are numbered, and the rest of the species and the slab's nearest atoms follow.", "cell_ang": [[12.486, 0.0, 0.0], [0.0, 11.772, 0.0], [0.0, 0.0, 21.0]], "atoms": ["N1 0.00 0.00 0.00", "N2 -1.45 0.05 0.06", "In3 -2.38 1.27 -1.45", "P4 -4.84 2.38 -1.47", "H -1.76 -0.92 0.04", "H 0.28 -0.95 -0.28", "H 0.35 0.15 0.94", "H -4.99 3.31 -0.40", "In 1.10 1.47 -1.53", "P -0.76 3.14 -1.22", "In -7.21 1.45 -1.78", "P -2.85 -0.28 -3.46", "P -0.77 -3.13 -1.25", "In -4.92 4.06 -3.48", "P 1.25 -0.27 -3.43", "In -0.80 -1.80 -3.46"]}, "run_times": ["the ground state of a slab in VASP, in PBEsol and then r²SCAN, with its answer to a field (66 atoms): 889 s on 16 vCPUs (AMD EPYC).", "the ground state of a slab in VASP, in PBEsol and then r²SCAN and then HSE06 (66 atoms): 1,263 s on 16 vCPUs (AMD EPYC).", "a core hole of a slab in VASP, in PBEsol and then r²SCAN, 4 runs (66 atoms): 385 to 596 s each on 16 vCPUs (AMD EPYC, Intel Xeon).", "a core hole of a slab in VASP, in PBEsol and then r²SCAN and then HSE06, 4 runs (66 atoms): 772 to 1,132 s each on 16 vCPUs (AMD EPYC, Intel Xeon)."]}